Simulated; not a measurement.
{"formula": "MoO3", "space_group": "Cmcm", "property": "electric field gradients and quadrupole couplings", "method": {"name": "r²SCAN", "program": "dft", "known_error": "In our tests on 74 crystals, 83 quadrupole couplings of various elements lay typically 10% from the measured ones, and within 25% four times in five, though small ones can be far off."}, "notes": ["The gradients are for atoms at rest. Vzz is the tensor's principal value of largest size. A coupling is the size of eQVzz/h, for the isotope's tabulated quadrupole moment Q (Stone, IAEA, INDC(NDS)-0833, 2021). A site's number counts its element's sites in the structure's order.", "The remaining notes are on the crystal's structure and ground state.", "A crystal with this formula and space group has been made, but this one began from another, predicted structure, and needn't have the same arrangement of atoms.", "The gap in r²SCAN is typically 20 to 30% too narrow, by our tests."], "caution": "The crystal's structure or ground state is in some doubt; see the notes after the results.", "structure": {"cell": {"a": 5.577, "b": 5.627, "c": 7.285}, "sites": [["Mo", "4c", 0, 0.0843, 0.25], ["O", "4a", 0, 0, 0], ["O", "8g", 0.2414, 0.2761, 0.25]], "relaxed_in": "r²SCAN", "starting_structure": "a guess, made by putting other elements into another crystal's structure, and relaxing or resizing it with learned potentials"}, "values": {"sites": {"Mo": {"Vzz_1e21_V_per_m2": -9.77, "asymmetry": 0.71, "isotope": "95Mo", "quadrupole_coupling_size_MHz": 5.2, "highest_NQR_line_MHz": 1.44}, "O1": {"Vzz_1e21_V_per_m2": 7.09, "asymmetry": 0.04, "Vzz_axis": "along c", "isotope": "17O", "quadrupole_coupling_size_MHz": 4.39, "highest_NQR_line_MHz": 1.32}, "O2": {"Vzz_1e21_V_per_m2": -1.95, "asymmetry": 0.77, "Vzz_axis": "at 82° to its shortest bond (to Mo)", "isotope": "17O", "quadrupole_coupling_size_MHz": 1.21, "highest_NQR_line_MHz": 0.332}}}, "ground_state": {"method": "r²SCAN", "program": "dft", "energy_above_hull_meV_per_atom": 5, "magnetic_order": "none"}, "notes_on_the_results": {"notes": ["By Löwdin's projections, O1's p orbital along the axis of Vzz holds 1.50 electrons, and the two across it 1.68 each on average; O2's p orbital along the axis of Vzz holds 1.61 electrons, and the two across it 1.55 each on average. These counts move charge from anions to cations, so they compare only between sites with like neighbours, and to about 0.03 electron. In our tests an imbalance of under 0.2 electron followed the gradient poorly.", "The remaining notes are on the crystal's structure and ground state.", "The crystal lies 5 meV per atom above another structure of this formula, one built by analogy with a form of WO₃, in space group P-1."]}, "run_times": {"this_property": ["r²SCAN single point with electric field gradients (8 atoms, 392 k-points): 8 s on 4 vCPUs (AMD EPYC).", "r²SCAN single point (8 atoms, 392 k-points): 7 s on 4 vCPUs (AMD EPYC).", "Together these used 60 vCPU-seconds."]}}